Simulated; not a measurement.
{"formula": "GeSi", "space_group": "F-43m", "property": "point defect", "of": {"defect": "P on Si's site"}, "method": {"name": "HSE06 supercell at one k-point, with the atoms held where r²SCAN left them after a search in PBEsol, and corrected for its size", "program": "VASP 6.6.1, with our DFT code for the band gap and the permittivities, and pydefect 0.10.1 for the correction", "known_error": "Twenty donors' levels were 0.13 eV from measured ones on average, but the eight deeper than 0.1 eV were 0.3 off and the worst 1.2."}, "notes": ["Charges from +1 to −1 were calculated, in a supercell of 54 atoms whose images lie 11.8 Å apart. There, at one mean-value k-point, away from Γ, VASP relaxed eleven defect structures with PBEsol, and then, with r²SCAN, the best at each charge that the defect held. A relaxation stops, often at its first step in the second functional, once it is predicted to gain under 4 meV more in the first or 8 meV in the second, and that gain is counted. One that runs out of steps may have up to 50 meV left. The size correction (after Kumagai and Oba) uses a static permittivity of 13.0.", "Only the nearest neighbours are listed, so longer bonds may be left out."], "caution": "Some of these results are doubtful; see the notes after them.", "values": {"host_band_gap_eV": 1.1, "stable_charges": [1, 0], "further_charges_may_be_stable": true, "transition_levels": [{"charges": "+1/0", "above_valence_band_eV": null, "below_conduction_band_eV": null}]}, "structure": {"cell": {"a": 5.545}, "sites": [["Ge", "4a", 0, 0, 0], ["Si", "4c", 0.25, 0.25, 0.25]], "relaxed_in": "r²SCAN", "starting_structure": "a calculated one from the Materials Project"}, "ground_state": {"method": "r²SCAN", "program": "our DFT code", "energy_above_hull_meV_per_atom": 13, "magnetic_order": "none"}, "notes_on_the_results": {"notes": ["VASP then ran HSE06 on two of the defect's structures and on the perfect cell, with the atoms held. Those are the states that were stable in r²SCAN or might become so, and the hybrid hasn't tested any other charge. The valence-band top is the perfect cell's highest level, moved by r²SCAN's step from its k-point to the true top, and the gap of 1.1 eV is HSE06's by our DFT code.", "As the Fermi level rises through the gap, the defect's charge goes from +1 to 0. (+1/0) isn't settled: at a charge of 0, the search for a trapped electron found only one that has at most a quarter of its orbital on any one atom, and whose depth this method can't give. It isn't known whether the defect can turn negative.", "Counting from the valence-band top, the study from r²SCAN's energies, in the same gap, has (+1/0) not settled.", "At a charge of +1, it has 4 Ge at 2.42 Å, where Si had 4 Ge at 2.40 Å.", "These further numbers aren't settled. By HSE06's own states, at +1 and 0, (+1/0) lies 0.08 eV inside the conduction band.", "Another form of this crystal is 5 meV per atom lower, so this one may be unstable to a distortion that this supercell can't hold.", "The remaining notes are on the crystal's structure and ground state.", "At its size, the gap in r²SCAN is typically 20 to 40% too narrow, by our tests, and can be under half the real one."]}, "run_times": {"this_property": ["Our DFT code, r²SCAN single point (2 atoms, 6×6×6 k-mesh): 2 s on 4 vCPUs (AMD EPYC 9R05).", "Our DFT code, HSE06 single point with band energies (2 atoms, 7×7×7 k-mesh, bands at 2 k-points): 6 s on 16 vCPUs (AMD EPYC).", "Our DFT code, r²SCAN single point with band energies (2 atoms, 432 k-points, bands at 4 k-points): 3 s on 4 vCPUs (Intel Xeon 6975P-C).", "Our DFT code, r²SCAN DFPT Γ-point phonons, permittivity and Born charges with their ground state (2 atoms, 7×7×7 k-mesh, 10×10×10 k-mesh for the density and further k-points of its own for the field's response): 12 s on 4 vCPUs (Intel Xeon 6975P-C).", "pydefect, finite-size charge corrections, 16 runs: 2 to 3 s each on 4 vCPUs, summing to 33 s.", "Its runs, timed or not, include those on the perfect crystal, and the semilocal search for the defect's structures."]}}